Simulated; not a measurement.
{"formula": "ZrCoSb", "space_group": "F-43m", "property": "relaxed structure and ground state", "method": {"name": "vdW-DF3-opt2", "program": "VASP 6.6.1", "in_general": "The crystal is relaxed with density functional theory in VASP, a plane-wave PAW code, using vdW-DF3-opt2, a nonlocal van der Waals functional, with spin. DFT starts from a learned potential's guess (PET-MAD or PET-OMat) where that lies near the starting structure, and from the starting structure too where the guess goes far. A few collinear magnetic orders are tried wherever a moment survives, and the relaxation keeps the starting symmetry unless such an order lowers it. All this is at 0 K, for perfectly ordered crystals, without zero-point energy, spin–orbit coupling or a Hubbard U. VASP gives the energies, forces and stresses, and our own optimiser moves the atoms and the cell, with the stress corrected for the finite cutoff."}, "structure": {"cell": {"a": 6.059}, "sites": [["Zr", "4a", 0, 0, 0], ["Co", "4c", 0.25, 0.25, 0.25], ["Sb", "4b", 0.5, 0.5, 0.5]], "relaxed_in": "vdW-DF3-opt2", "starting_structure": "a calculated one from the Open Quantum Materials Database", "before_relaxation": {"space_group": "F-43m", "cell": {"a": 6.069}, "sites": [["Zr", "4a", 0, 0, 0], ["Co", "4c", 0.25, 0.25, 0.25], ["Sb", "4b", 0.5, 0.5, 0.5]]}}, "values": {"volume_Å3_per_atom": 18.54, "density_g_per_cm3": 8.12, "formation_energy_eV_per_atom": -0.774, "band_gap_eV": 1.06, "least_direct_gap_eV": 1.75, "magnetic_order": "none"}, "notes_on_the_results": {"notes": ["Relaxed ZrCoSb: space group F-43m, 3 atoms in the primitive cell, 18.54 Å³ per atom, 8.12 g/cm³", "Neighbours: Zr has 4 Co at 2.62 Å and 6 Sb at 3.03 Å. Co has 4 Sb at 2.62 Å and 4 Zr at 2.62 Å. Sb has 4 Co at 2.62 Å and 6 Zr at 3.03 Å.", "Formation energy: −0.774 eV per atom, from hcp Zr (space group P6_3/mmc), ferromagnetic hcp Co (space group P6_3/mmc) and rhombohedral Sb (space group R-3m).", "Magnetism: no moments survive from a start with parallel spins.", "Band gap (vdW-DF3-opt2): 1.06 eV, indirect, from L to X. The least direct gap is 1.75 eV, at a point near k = (1, 0.12, 0.02). Here k is in the reciprocal axes of the conventional cell."]}, "run_times": {"this_calculation": ["The learned potential PET-OMat, first guess at the structure, which DFT may not use (3 atoms): 7 s on 4 vCPUs (Intel Xeon).", "VASP, vdW-DF3-opt2 single point, 2 runs (3 atoms): 28 s (5×5×5 k-mesh, spin-polarised, light settings) and 34 s (7×7×7 k-mesh) on 16 vCPUs (AMD EPYC).", "The learned potential PET-OMat, finite-difference Hessian to precondition DFT's relaxation (3 atoms): 8 s on 4 vCPUs (Intel Xeon).", "VASP, vdW-DF3-opt2 relaxation (3 atoms, 5×5×5 k-mesh, 3 steps): 1.7 min on 16 vCPUs (AMD EPYC).", "VASP, vdW-DF3-opt2 single point with band energies (3 atoms, 6×6×6 k-mesh, bands at 92 k-points): 2.5 min on 16 vCPUs (AMD EPYC).", "Together these used 84 vCPU-minutes."]}}